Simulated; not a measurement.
{"formula": "LiSrBi", "space_group": "Pnma", "property": "Seebeck coefficient against doping and temperature", "of": {"carriers": "electrons"}, "method": {"name": "Boltzmann equation at a constant relaxation time, on HSE06's bands with spin–orbit coupling", "program": "The DFT code and BoltzTraP2 26.3.1", "known_error": "In our tests on 16 doped crystals with gaps under 1 eV in r²SCAN, it missed 66 measured coefficients by 20 μV/K in the median, and nine in ten by under 70. Our tests had bands that were fitted to HSE06's levels at fewer k-points. Our checks add no k-points between the lines that a note describes, so a value can occasionally be off by several times what they show, above all where many bands cross near an edge, as in a supercell."}, "notes": ["The undoped values hang on the gap, and the coefficient above all on the assumption that electrons and holes have the same relaxation time. At 300 K they hold only for a perfect crystal, since a real one's defects can outnumber so few carriers.", "Each mass is that of one parabolic band with as many electrons and the same conductivity or Seebeck coefficient. Those are of the electrons alone, and count the undoped crystal's own among them.", "The values without an axis are for grains of all orientations side by side.", "While one sign of carrier conducts, the coefficient depends on how the relaxation time changes with energy, and not on its length. The second set of values has scattering in proportion to the density of states, which in doped crystals missed measurements by more, nearly always falling short, and sometimes had the wrong sign.", "Doping only moves the Fermi level in the static crystal's bands, which is crude at 10²¹ per cm³. Phonon drag and polarons are left out, and whether the crystal can be so doped or so heated isn't calculated.", "The remaining notes are on the crystal's structure and ground state.", "The ground state's two gaps alone don't show whether spin–orbit coupling has inverted the bands.", "Without spin–orbit coupling, the gap in r²SCAN+rVV10 of a compound of Pb, Bi or Po can be far wider than the real one, as it is in PbTe and Bi₂Te₃.", "With spin–orbit coupling a gap in r²SCAN+rVV10 is usually too narrow, unless the bands are inverted, so it needn't be nearer the real one than the gap without."], "caution": "The crystal's structure or ground state is in some doubt; see the notes after the results.", "structure": {"cell": {"a": 8.148, "b": 4.894, "c": 8.594}, "sites": [["Li", "4c", 0.1589, 0.25, 0.0753], ["Sr", "4c", 0.0038, 0.25, 0.7077], ["Bi", "4c", 0.276, 0.25, 0.4062]], "relaxed_in": "r²SCAN+rVV10", "starting_structure": "a calculated one from the Materials Project"}, "values": {"net_doping_per_cm3": [1e+18, 1e+19, 1e+20, 1e+21], "seebeck_coefficient_microvolt_per_K": {"300 K": [-465, -273, -125, -40], "600 K": [-507, -388, -208, -75], "900 K": [-47, -385, -262, -103]}, "seebeck_coefficient_with_scattering_by_density_of_states_microvolt_per_K": {"300 K": [-402, -207, -53, -17], "600 K": [-191, -296, -127, -32], "900 K": [245, -112, -177, -48]}, "seebeck_coefficient_by_axis_microvolt_per_K": {"a": {"300 K": [-470, -279, -130, -43], "600 K": [-388, -393, -213, -80], "900 K": [154, -305, -267, -108]}, "b": {"300 K": [-454, -260, -109, -37], "600 K": [-535, -370, -192, -70], "900 K": [-215, -402, -248, -97]}, "c": {"300 K": [-522, -332, -168, -42], "600 K": [-532, -438, -244, -80], "900 K": [-19, -405, -288, -109]}}, "conductivity_over_relaxation_time_1e18_per_ohm_m_s": {"300 K": [0.067, 0.67, 6.4, 51], "600 K": [0.068, 0.62, 6.0, 50], "900 K": [0.31, 0.63, 5.5, 47]}, "conductivity_over_relaxation_time_by_axis_1e18_per_ohm_m_s": {"a": {"300 K": [0.032, 0.32, 3.2, 27], "600 K": [0.038, 0.31, 3.0, 26], "900 K": [0.29, 0.36, 2.9, 25]}, "b": {"300 K": [0.14, 1.4, 12, 78], "600 K": [0.12, 1.2, 11, 75], "900 K": [0.39, 1.0, 9.2, 70]}, "c": {"300 K": [0.026, 0.27, 3.9, 50], "600 K": [0.044, 0.4, 4.4, 48], "900 K": [0.26, 0.49, 4.5, 45]}}, "undoped_seebeck_coefficient_microvolt_per_K": {"300 K": 280, "600 K": 95, "900 K": 49}, "undoped_seebeck_coefficient_with_scattering_by_density_of_states_microvolt_per_K": {"300 K": 743, "600 K": 378, "900 K": 264}, "undoped_seebeck_coefficient_by_axis_microvolt_per_K": {"a": {"300 K": 713, "600 K": 334, "900 K": 216}, "b": {"300 K": -473, "600 K": -201, "900 K": -122}, "c": {"300 K": 520, "600 K": 168, "900 K": 80}}, "undoped_conductivity_over_relaxation_time_1e18_per_ohm_m_s": {"300 K": 9.3e-05, "600 K": 0.033, "900 K": 0.32}, "undoped_conductivity_over_relaxation_time_by_axis_1e18_per_ohm_m_s": {"a": {"300 K": 0.00013, "600 K": 0.038, "900 K": 0.32}, "b": {"300 K": 9.3e-05, "600 K": 0.037, "900 K": 0.37}, "c": {"300 K": 5.6e-05, "600 K": 0.025, "900 K": 0.27}}, "undoped_carriers_of_each_sign_per_cm3": {"300 K": 450000000000000.0, "600 K": 2e+17, "900 K": 2.1e+18}, "fermi_level_above_the_conduction_band_bottom_eV": {"300 K": [-0.07, -0.01, 0.09, 0.31], "600 K": [-0.21, -0.09, 0.05, 0.29], "900 K": [-0.3, -0.19, 0.0, 0.27]}, "conductivity_mass_in_electron_masses": {"300 K": [0.42, 0.42, 0.44, 0.55], "600 K": [0.45, 0.46, 0.47, 0.57], "900 K": [0.5, 0.5, 0.51, 0.6]}, "seebeck_mass_in_electron_masses": {"300 K": [0.8, 0.82, 1.0, 1.3], "600 K": [1.0, 1.0, 1.1, 1.3], "900 K": [1.1, 1.1, 1.2, 1.2]}, "highest_power_factor_over_relaxation_time_1e10_W_per_m_K2_s": {"300 K": 11, "600 K": 32, "900 K": 54}, "doping_at_that_power_factor_per_cm3": {"300 K": 2e+20, "600 K": 4e+20, "900 K": 5e+20}, "seebeck_coefficient_at_that_power_factor_microvolt_per_K": {"300 K": -94, "600 K": -123, "900 K": -146}, "with_a_coefficient_of_at_least_100_microvolt_per_K": {"highest_power_factor_over_relaxation_time_1e10_W_per_m_K2_s": {"300 K": 11}, "doping_at_that_power_factor_per_cm3": {"300 K": 2e+20}, "seebeck_coefficient_at_that_power_factor_microvolt_per_K": {"300 K": -100}}, "gap_of_these_bands_eV": 0.49}, "ground_state": {"method": "r²SCAN+rVV10", "program": "dft", "energy_above_hull_meV_per_atom": 0, "magnetic_order": "none"}, "notes_on_the_results": {"notes": ["HSE06's levels were calculated at every k-point. A rough fit to them, from r²SCAN's bands, served only to choose the first of those k-points.", "The bands have a gap of 0.49 eV, against a gap of 0.44 eV in r²SCAN with spin–orbit coupling. HSE06 was made self-consistent on a thin k-mesh, which can widen a narrow gap by about 0.05 eV.", "Within 0.3 eV of their bottom, the conduction bands have minima at Γ (one valley), at the zone-boundary point k = (0, 0.5, 0.5) (one valley, shared by 2 bands, 0.07 eV higher) and at Γ (one valley, 0.27 eV higher). Here k is in the reciprocal axes of the conventional cell. Valleys with a barrier of under 15 meV between them count as one. Where two bands cross, the interpolation can make the crossing look like a valley.", "The sums count the calculated bands' states within 1.2 eV of the band edges, with BoltzTraP2's limit on the Fermi function's argument (fd._FD_XMAX) set to 60. For the second set, our script finds the mean squared velocity at each energy in bins of 0.005 meV, on up to eight randomly shifted k-meshes.", "BoltzTraP2 interpolated the bands from 634 k-points that symmetry leaves distinct, and misses further points near the edges by about 1 meV. The crystal's lattice planes lie up to 8.6 Å apart, so each k-point near a band edge was put on a line of 16 across the zone, at right angles to those planes. As a check, the sums were repeated with lines of half as many, and with a Fourier series that is smoother from one line to the next, each time with other random shifts. That changes the given tables of Seebeck coefficients and conductivities by 4% or less, with a coefficient's size taken as at least 86 μV/K and at most 500.", "The undoped crystal's own electrons and holes change the coefficient by 10 μV/K or more up to 10¹⁸ per cm³ at 600 K and up to 10¹⁹ at 900 K, and the second set's often at heavier doping and lower temperature too. Those values hang on the gap, and on giving electrons and holes the same relaxation time.", "The highest power factor is sought among the dopings of 10¹⁷ to 10²¹ per cm³ that give the coefficient the carriers' own sign, and leave the Fermi level within 0.5 eV of the gap. At 300 K its coefficient is under 100 μV/K in size, so the carriers' own conduction of heat would leave a poor thermoelectric.", "The remaining notes are on the crystal's structure and ground state.", "Only estimates put some other structures of this formula higher, so one may still be lower. They rest partly on a stored DFT result in the DFT code's r²SCAN, shifted by a fit to the scale of the DFT code's r²SCAN+rVV10, and partly on a structure that a learned potential relaxed, and DFT didn't."]}, "run_times": {"this_property": ["r²SCAN single point, 2 runs (12 atoms): 11 s (45 k-points) and 28 s (128 k-points) on 4 vCPUs (Intel Xeon).", "r²SCAN single point with band energies (12 atoms, 72 k-points, bands at 87 k-points): 10 s on 16 vCPUs (AMD EPYC).", "r²SCAN single point with band energies (12 atoms, 72 k-points, bands at 4 k-points): 13 s on 4 vCPUs (AMD EPYC).", "r²SCAN+SOC single point with band energies, 5 runs (12 atoms, 54 k-points): from 13 s (bands at 14 k-points) to 59 s (bands at 87 k-points) on 16 vCPUs (Intel Xeon), summing to 2.7 min.", "Gaussian-process model of a hybrid's correction to the bands, 4 runs: 1 s each on 4 vCPUs (AMD EPYC), summing to 4 s.", "HSE06+SOC single point with band energies, 3 runs (12 atoms, 12 k-points, light settings): from 95 s (bands at 18 k-points) to 3.1 min (bands at 13 k-points) on 16 vCPUs, summing to 7.2 min.", "HSE06+SOC single point with band energies, 6 runs (12 atoms, 12 k-points, light settings): from 3.7 min (bands at 13 k-points) to 33 min (bands at 142 k-points) on 16 vCPUs (Intel Xeon), summing to 2.2 h.", "BoltzTraP2, band interpolation and Boltzmann transport, 3 runs (12 atoms, 7 bands): from 12 s to 22 s (both of those: 634 irreducible k-points) on 4 vCPUs (Intel Xeon), summing to 55 s.", "BoltzTraP2, band interpolation and search for valleys (12 atoms, 7 bands, 207 irreducible k-points): 8 s on 4 vCPUs (Intel Xeon).", "Together these used 38 vCPU-hours."]}}